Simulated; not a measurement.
{"formula": "Ca2In17", "space_group": "R-3m", "property": "optical response and colour of a metal", "method": {"name": "r²SCAN", "program": "dft", "known_error": "In our tests on 21 metals, its reflectance near 633 nm missed the measured one by 4 percentage points in the median, but by 19 to 28 in copper, TiN and AuAl₂, and in an earlier test by 38 in VN."}, "notes": ["The spectrum is that of independent particles, without local fields or spin–orbit coupling. The free electrons' damping isn't calculated, but taken as 0.1 eV. The transitions between bands are smeared by 0.1 eV, and their lifetimes, which would smooth peaks and dips, are left out.", "A reflectance is a flat surface's at normal incidence, and the colour is that of its mirror reflection in daylight. They and ε are means over polarisations. The film is free-standing and has that mean ε, and the sunlight is AM1.5G. The sphere is far smaller than the wavelength, and a value for a range is a mean over photon energy.", "The lowest plasmon is taken as the first energy at which ε₁ rises through zero with an ε₂ under 2, or under 5 if that zero is sharp. The strongest peak of energy loss can lie far higher. Over 8 eV ε₁ often grazes zero, so the plasmon can be many eV wide, and another zero could have counted. Its energy hasn't been tested against measurement."], "values": {"unscreened_plasma_energy_of_free_electrons_eV": 4.62, "least_unscreened_plasma_energy_over_polarisations_eV": 4.51, "polarisation_of_plasmon_and_onset": "none, as they are those of the mean ε", "lowest_plasmon_eV": 11.15, "interband_onset_eV": null, "reflectance_percent": {"450 nm": 79, "550 nm": 82, "633 nm": 82, "650 nm": 82}, "permittivity_at_633_nm": {"ε1": -29, "ε2": 21}, "interband_ε2": {"0.5 eV": 198, "0.75 eV": 121, "1 eV": 76, "1.25 eV": 53, "1.5 eV": 37, "2 eV": 20, "3 eV": 8.2, "5 eV": 2.2}, "plasmonic_quality_−ε1/ε2_at_633_nm": 1.4, "colour_CIELAB": {"L*": 92, "a*": 0, "b*": 1, "C*": 1}, "sunlight_absorbed_by_an_opaque_piece_percent": 18, "daylight_through_a_10_nm_film_percent": 17, "width_of_hyperbolic_range_eV": 0.0, "absorption_of_a_small_sphere_in_water_um2_per_um3": {"400 to 700 nm": 8.4, "700 to 1350 nm": 1.7}, "mean_interband_ε2_from_800_to_2500_nm": 87}, "structure": {"cell": {"a": 9.51, "c": 19.673}, "sites": [["Ca", "6c", 0, 0, 0.2821], ["In", "6c", 0, 0, 0.1029], ["In", "9d", 0.5, 0, 0.5], ["In", "18f", 0.2995, 0, 0], ["In", "18h", 0.1222, 0.8778, 0.4442]], "relaxed_in": "r²SCAN", "starting_structure": "a calculated one from the Alexandria database"}, "ground_state": {"method": "r²SCAN", "program": "dft", "energy_above_hull_meV_per_atom": 50, "magnetic_order": "none"}, "notes_on_the_results": {"notes": ["The free electrons' plasma energy is 4.62 eV (4.5 across c and 4.8 along c). With the transitions between bands, the lowest plasmon lies at 11.15 eV, where the mean ε₁ rises through zero and ε₂, with the free electrons' part, is 0.15.", "The mean ε₂ of the transitions between bands is already over 1 at 0.3 eV, the lowest energy that is looked at, so no onset is given. A clear window, in which it stays under 1 just above the plasmon, is looked for only where the plasmon lies under 5 eV.", "The absorption of a small sphere of it in water has no strong, clear peak between 0.5 and 5 eV, but rises to 134 μm² per μm³ by 5 eV. The sphere's plasmon needs ε₁ near −3.5 and a small ε₂."]}, "run_times": {"this_property": ["r²SCAN single point with independent-particle optics (19 atoms, 5×5×5 k-mesh, 273 bands, k·p interpolation between the k-points): 6.0 min on 4 vCPUs (Intel Xeon)."]}}